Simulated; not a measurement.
{"formula": "Cu2InAlTe4", "space_group": "I-4", "property": "second-order optical susceptibility", "method": {"name": "r²SCAN perturbation theory to third order, for the electrons at low frequency with the ions held, on the structure from r²SCAN+rVV10", "program": "The DFT code, with our own scripts for the figures over directions", "known_error": "In our tests on CdTe, ZnGeP₂, GaAs and ZnO, whose gaps in r²SCAN are under 1.5 eV, the largest entries were 1.2, 1.2, 1.35 and 3.2 times those measured with infrared light (ZnO's by Zu et al., arXiv:2304.14532), and a smaller entry was far rougher."}, "notes": ["The response has local fields but no excitons, and keeps r²SCAN's own gap, which is about 1.0 eV on its k-mesh, though a mesh can miss the band edges.", "d is half of χ⁽²⁾, in Voigt's notation with x, y and z along a, b and c. Symmetry, and Kleinman's at low frequency, gives the entries that aren't listed, and all change sign in the inverted crystal.", "A powder's d is Kurtz and Perry's root mean square over orientations, which ignores phase matching. The largest d is a size, without its sign.", "Copper's filled 3d levels lie too high in r²SCAN, which often makes the gap far too narrow, so the electrons' response may be several times too large.", "The values leave out spin–orbit coupling.", "The remaining notes are on the crystal's structure and ground state.", "r²SCAN+rVV10 puts Cu's and Ag's filled d levels too high, so such a compound's gap is typically 0.6 to 1.1 eV too narrow, and can close.", "With spin–orbit coupling a gap in r²SCAN+rVV10 is usually too narrow, so it needn't be nearer the real one than the gap without."], "values": {"powder_d_pm_per_V": 80.4, "largest_d_with_pump_and_harmonic_polarised_alike_pm_per_V": 110, "light_polarised_for_that_d": "at θ = 55° from z and φ = −39° from x", "d_pm_per_V": {"d14": 93.2, "d31": -19.1}, "refractive_indices_for_light_polarised": {"across c": 3.155, "along c": 3.114}, "miller_ratio_pm_per_V": 0.115}, "structure": {"cell": {"a": 6.106, "c": 12.182}, "sites": [["Cu", "2a", 0, 0, 0], ["Cu", "2c", 0, 0.5, 0.25], ["In", "2b", 0, 0, 0.5], ["Al", "2d", 0, 0.5, 0.75], ["Te", "8g", 0.2286, 0.2372, 0.1303]], "relaxed_in": "r²SCAN+rVV10", "starting_structure": "a calculated one, made by putting other elements into a structure from the Materials Project or the Crystallography Open Database and relaxing it with the learned potential PET-OMat"}, "ground_state": {"method": "r²SCAN+rVV10", "program": "dft", "energy_above_hull_meV_per_atom": 2, "magnetic_order": "none"}, "notes_on_the_results": {"notes": ["Miller's ratio is the powder's d over the cube of the mean linear susceptibility. The run bounds its own numerical error at 0.14 pm/V in an entry of d."]}, "run_times": {"this_property": ["r²SCAN DFPT Raman tensors and χ⁽²⁾ with their ground state (8 atoms, 4×4×4 k-mesh, 9×9×9 k-mesh for the density and further k-points of its own for the field's response): 15 min on 16 vCPUs (AMD EPYC)."]}}